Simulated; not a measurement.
{"formula": "YIn(BO3)2", "space_group": "R-3", "property": "refractive index and optical absorption", "method": {"name": "r²SCAN by independent particles, moved to HSE06's gap, without excitons, local fields, phonons or spin–orbit coupling", "program": "dft", "known_error": "In our tests on 54 crystals with direct gaps over 1.2 eV, it missed the refractive index measured below the gap by 3% on average, while Abbe numbers were about a quarter too high, and absorption near the edge was often only half the measured."}, "notes": ["The remaining notes are on the crystal's structure and ground state.", "The gap in r²SCAN is typically 20 to 30% too narrow, by our tests."], "structure": {"cell": {"a": 4.903, "c": 16.107}, "sites": [["Y", "3a", 0, 0, 0], ["In", "3b", 0, 0, 0.5], ["B", "6c", 0, 0, 0.245], ["O", "18f", 0.0096, 0.2855, 0.2469]], "relaxed_in": "r²SCAN", "starting_structure": "a calculated one, made by putting other elements into a structure from the Materials Project or the Crystallography Open Database and relaxing it with the learned potential PET-OMat"}, "values": {"refractive_index_at_long_wavelengths": 1.77, "electronic_permittivity": 3.12, "refractive_index_at_589_nm": 1.79, "refractive_index_at_589_nm_by_polarisation": {"across c": 1.81, "along c": 1.74}, "birefringence_at_long_wavelengths": 0.063, "birefringence_at_589_nm": 0.067, "abbe_number": 59, "onset_of_direct_absorption_at_1_per_μm_eV": 6.32, "onset_above_band_gap_eV": 0.5, "onset_of_direct_absorption_at_10_per_μm_eV": 7.16, "direct_absorption_at_589_nm_per_μm": 0, "efficiency_of_an_ideal_solar_cell_0.5_μm_thick_by_direct_absorption_percent": 0.0}, "ground_state": {"method": "r²SCAN", "program": "dft", "energy_above_hull_meV_per_atom": 15, "magnetic_order": "none"}, "notes_on_the_results": {"notes": ["Every transition is moved up by 1.12 eV, which makes the least direct gap 6.28 eV, as in HSE06. The band gap in HSE06 is 5.83 eV, and without phonons nothing is absorbed between the two.", "The transition across r²SCAN's least direct gap, at Γ, is allowed: its Kane energy 2|p|²/m is 2.20 eV, as a mean over polarisations (3.3 across c and 0.00 along c). That is summed over the 2 transitions within about 0.03 eV of the lowest.", "Some polarisation reaches 1 per μm at 6.30 eV, and at 6.99 eV all of them do, a spread of 0.69 eV. By axis, it is first reached at 6.30 eV across c and 6.99 eV along c.", "Up to 13 eV, the mean ε₂, smoothed, has peaks of 1.7 at 7.4 eV, 3.5 at 9.1 eV, 3.9 at 10.7 eV and 3.1 at 12.8 eV.", "The onsets share the error of HSE06's gap. In our tests on crystals other than halides to which it gave 4 to 6 eV, HSE06 missed 14 measured band gaps by 0.4 eV on average, nearly always too narrow, and 28 edges of absorption by as much, either way."]}, "run_times": {"this_property": ["HSE06 single point (10 atoms, 4×4×4 k-mesh): 8 s on 16 vCPUs (AMD EPYC).", "r²SCAN single point with independent-particle optics, 2 runs (10 atoms, 196 k-points): 7 s (1 k-point for the optics, 23 empty bands) and 83 s (32 empty bands) on 4 vCPUs (AMD EPYC).", "Together these used 8.1 vCPU-minutes."]}}